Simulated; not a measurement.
{"formula": "RbCuMn2Cl8", "space_group": "P-3", "property": "electric field gradients and quadrupole couplings", "method": {"name": "r²SCAN+U+rVV10 (U = 1.7 eV on Mn)", "program": "dft", "known_error": "In our tests on 74 crystals, none a known magnet or with a U, 83 quadrupole couplings lay typically 10% from the measured ones, but small ones can be far off, and in four salts with nearly degenerate d orbitals Fe's Mössbauer splittings were mostly 1.6 to 3 times too large."}, "notes": ["The gradients are for atoms at rest. Vzz is the tensor's principal value of largest size. A coupling is the size of eQVzz/h, for the isotope's tabulated quadrupole moment Q (Stone, IAEA, INDC(NDS)-0833, 2021). A site's number counts its element's sites in the structure's order.", "The gradients are those of the magnetic state, whose order, uneven filling of the orbitals or slight distortion can give a site a gradient or an asymmetry that the structure's symmetry forbids. Where it makes a site's atoms differ, the largest is given. An NQR line leaves out the hyperfine field of that order, which would split it.", "The remaining notes are on the crystal's structure and ground state.", "r²SCAN binds monovalent Cu in halides too weakly against divalent Cu and the metal, by 0.3 to 0.5 eV for each Cu atom in our tests against measurement. So it makes the real CuCl, CuBr and CuI unstable, and halides with less Cu too stable.", "r²SCAN+U+rVV10 can choose the wrong magnetic order, or give one to a crystal that really has none."], "caution": "The crystal's structure or ground state is in some doubt; see the notes after the results.", "values": {"sites": {"Rb": {"Vzz_1e21_V_per_m2": 0.72, "asymmetry": 0.0, "isotope": "87Rb", "quadrupole_coupling_size_MHz": 2.34, "highest_NQR_line_MHz": 1.17}, "Cu": {"Vzz_1e21_V_per_m2": -0.44, "asymmetry": 0.0, "Vzz_axis": "along c", "isotope": "63Cu", "quadrupole_coupling_size_MHz": 2.32, "highest_NQR_line_MHz": 1.16}, "Mn": {"Vzz_1e21_V_per_m2": -1.21, "asymmetry": 0.0, "isotope": "55Mn", "quadrupole_coupling_size_MHz": 9.62, "highest_NQR_line_MHz": 2.89}, "Cl1": {"Vzz_1e21_V_per_m2": 9.88, "asymmetry": 0.0, "isotope": "35Cl", "quadrupole_coupling_size_MHz": 19.5, "highest_NQR_line_MHz": 9.76}, "Cl2": {"Vzz_1e21_V_per_m2": 14.7, "asymmetry": 0.52, "isotope": "35Cl", "quadrupole_coupling_size_MHz": 29.0, "highest_NQR_line_MHz": 15.2}}}, "structure": {"cell": {"a": 6.241, "c": 8.665}, "sites": [["Rb", "1a", 0, 0, 0], ["Cu", "1b", 0, 0, 0.5], ["Mn", "2d", "1/3", "2/3", 0.2727], ["Cl", "2d", "1/3", "2/3", 0.0091], ["Cl", "6g", -0.0243, 0.2936, 0.34]], "relaxed_in": "r²SCAN+U+rVV10 (U = 1.7 eV on Mn)", "starting_structure": "a calculated one from the Alexandria database"}, "ground_state": {"method": "r²SCAN+U+rVV10", "program": "dft", "energy_above_hull_meV_per_atom": 89, "magnetic_order": "ferrimagnetic"}, "notes_on_the_results": {"notes": ["By Löwdin's projections, Cu's d orbitals hold 9.31 electrons, and dxy + dx²−y² − (dxz + dyz)/2 − dz² is 0.00, with z along the axis of Vzz. These counts move charge from anions to cations, so they compare only between sites with like neighbours, and to about 0.03 electron. A positive imbalance makes Vzz more positive, but uneven p orbitals, which aren't counted, often outweigh it.", "The remaining notes are on the crystal's structure and ground state.", "The electrons with a U may settle in several states, and this is the lowest that a search found in this cell.", "The crystal has moments on Cu, which has no U, and in our tests on such compounds so narrow a gap in r²SCAN+U+rVV10 was typically a seventh of HSE06's."]}, "run_times": {"this_property": ["r²SCAN+U+rVV10 single point with electric field gradients (12 atoms, 144 k-points, spin-polarised): 34 s on 16 vCPUs (Intel Xeon).", "r²SCAN+U+rVV10 single point (12 atoms, 144 k-points, spin-polarised): 40 s on 16 vCPUs (Intel Xeon).", "Together these used 20 vCPU-minutes."]}}